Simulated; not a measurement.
{"formula": "TiNI", "space_group": "Pmmn", "property": "electric field gradients and quadrupole couplings", "method": {"name": "r²SCAN+rVV10", "program": "dft", "known_error": "In our tests on 74 crystals, 83 quadrupole couplings of various elements lay typically 10% from the measured ones, and within 25% four times in five, though small ones can be far off."}, "notes": ["The gradients are for atoms at rest. Vzz is the tensor's principal value of largest size. A coupling is the size of eQVzz/h, for the isotope's tabulated quadrupole moment Q (Stone, IAEA, INDC(NDS)-0833, 2021).", "Spin–orbit coupling is left out, which can move the gradients at and beside I. In our tests it moved some heavy elements' by next to nothing, and Bi's in Bi₂Se₃ by over half."], "caution": "The crystal's structure or ground state is in some doubt; see the notes after the results.", "values": {"sites": {"Ti": {"Vzz_1e21_V_per_m2": 7.48, "asymmetry": 0.56, "isotope": "49Ti", "quadrupole_coupling_size_MHz": 44.7, "highest_NQR_line_MHz": 9.25}, "N": {"Vzz_1e21_V_per_m2": -0.73, "asymmetry": 0.63, "isotope": "14N", "quadrupole_coupling_size_MHz": 0.361, "highest_NQR_line_MHz": 0.327}, "I": {"Vzz_1e21_V_per_m2": -23.7, "asymmetry": 0.03, "Vzz_axis": "along b", "isotope": "127I", "quadrupole_coupling_size_MHz": 394, "highest_NQR_line_MHz": 118}}}, "structure": {"origin_choice": 2, "cell": {"a": 3.521, "b": 3.928, "c": 9.026}, "sites": [["Ti", "2a", 0.25, 0.25, 0.0777], ["N", "2b", 0.25, 0.75, 0.0342], ["I", "2b", 0.25, 0.75, 0.6796]], "relaxed_in": "r²SCAN+rVV10", "starting_structure": "a measured one from the Crystallography Open Database"}, "ground_state": {"method": "r²SCAN+rVV10", "program": "dft", "energy_above_hull_meV_per_atom": 0, "magnetic_order": "none"}, "notes_on_the_results": {"notes": ["By Löwdin's projections, I's p orbital along the axis of Vzz holds 1.87 electrons, and the two across it 1.69 each on average. These counts move charge from anions to cations, so they compare only between sites with like neighbours, and to about 0.03 electron. In our tests an imbalance of under 0.2 electron followed the gradient poorly.", "The remaining notes are on the crystal's structure and ground state.", "In r²SCAN+rVV10, a gap as narrow as this crystal's is often half the real one, or less."]}, "run_times": {"this_property": ["r²SCAN+rVV10 single point with electric field gradients, 2 runs (6 atoms): 8 s (1,430 k-points) and 12 s (3,060 k-points) on 16 vCPUs.", "r²SCAN+rVV10 single point (6 atoms, 720 k-points): 23 s on 4 vCPUs (AMD EPYC).", "Together these used 6.9 vCPU-minutes."]}}